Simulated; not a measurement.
{"formula": "Zr3TiBi2", "space_group": "Immm", "property": "Bader charges", "method": {"name": "r²SCAN, with Bader's analysis of the density", "program": "our DFT code", "known_error": "In our tests on over 100 crystals, our DFT code's and VASP's mean charges of an element differed by 0.01 e in the median, and by about 0.3 e at most, in perchlorates, where our DFT code's match a calculation with all the electrons."}, "notes": ["Sites are numbered by element in the order of the structure's list, and are given only where an element's atoms differ by 0.05 e or more.", "A Bader charge is not an oxidation state: in a salt it's usually smaller, and in an alloy it also counts how the atoms share the space.", "Our own script averages the atoms' charges, and gives any maximum of the density on a bond between two like atoms of a non-metal or metalloid to those atoms.", "Electrons between the atoms, as in an electride, count as an atom's unless the density has a maximum there.", "The values leave out spin–orbit coupling."], "caution": "The crystal's structure or ground state is in some doubt; see the notes after the results.", "values": {"mean_charges_e": {"Zr": 0.95, "Ti": 0.62, "Bi": -1.74}, "charges_of_unlike_sites_e": {"Zr1": 0.69, "Zr2": 1.08}, "mean_basin_volumes_Å3": {"Zr": 18.9, "Ti": 15.0, "Bi": 33.0}}, "structure": {"cell": {"a": 4.018, "b": 4.333, "c": 15.803}, "sites": [["Zr", "2a", 0, 0, 0], ["Zr", "4j", 0.5, 0, 0.1728], ["Ti", "2c", 0.5, 0.5, 0], ["Bi", "4j", 0.5, 0, 0.3627]], "relaxed_in": "r²SCAN", "starting_structure": "a calculated one from the Alexandria database"}, "ground_state": {"method": "r²SCAN", "program": "our DFT code", "energy_above_hull_meV_per_atom": 0, "magnetic_order": "antiferromagnetic"}, "notes_on_the_results": {"notes": ["The remaining notes are on the crystal's structure and ground state.", "Only some starts reach its moments, and DFT often gives such a metal moments that the real one lacks, so this one's may not be real.", "In its magnetic order, a distortion strains the crystal by up to 0.2% and shifts atoms by up to 0.02 Å, which is averaged out in the structure that is given."]}, "run_times": {"this_property": ["Our DFT code, r²SCAN single point with Bader charges (12 atoms, 360 k-points, spin-polarised): 57 s on 16 vCPUs (AMD EPYC)."]}}